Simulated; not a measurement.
{"property": "core-level binding energies and their shifts (XPS)", "surface": "bare InAs(110)", "species": "What this step leaves on the surface.", "step": "Dissociative adsorption, on bare InAs(110): H₂O dissociates at a bond to H", "equation": "H₂O → OH* + H*", "notation": "A star marks what is bound to the surface.", "molecules": ["H₂O, water"], "structure_from": "r²SCAN+rVV10 in our DFT code relaxed it, after a search with a learned potential. In that functional the step's energy is -0.15 eV, where a negative one is downhill. That doesn't show that the step occurs, and the product may have lower forms.", "series": ["Core levels after a step on several surfaces: H₂O dissociates at a bond to H, changing the surface", "Core levels after a step on bare InAs(110): HY dissociates at a bond to H, changing the molecule HY"], "slab": "The slab was cut from the bulk crystal, with 5 atomic layers and a bare, relaxed back. The lowest 2 are held. Here its cell has 30 In, 30 As, O and 2 H in all, on 1.57 nm², which makes 0.64 of the added species per nm².", "definition": "A binding energy is the energy that takes one electron out of that atom's core shell, with the other electrons relaxed and the nuclei held, as in the main line of an X-ray photoelectron spectrum (XPS). It counts from the clean face's vacuum level, with the substrate's own lines held where they are on the clean face, as spectra are aligned in practice. A measured spectrum counts from the sample's Fermi level, and so lies several eV lower, so it's the distances between the lines here, the substrate's included, that compare with one. A shift is this line less the other, so that a positive one is a higher binding energy. Its initial-state part is the change in the depth of the shell's Kohn–Sham level without a hole, and its final-state part is the rest, which is negative where the hole is better screened. Satellites, multiplets and vibrations are left out.", "method": "Plane-wave PAW DFT in VASP 6.6.1, in r²SCAN, HSE06 and PBEsol, all on that one structure, with a cutoff of 450 eV, real-space projectors, Gaussian smearing of 0.05 eV, a shifted 2×2 mesh, and the Coulomb kernel cut off across the vacuum. The PAW files are In_d, As_GW, O and H. Each energy is the difference of two self-consistent total energies, with and without the hole (ΔSCF). The hole is spherical and has no spin, and the rest of the core is frozen. The runs have no spin. The electron leaves the slab. Our own classical correction turns the thin slab, with a hole in every cell, into a thick solid with one hole. It treats the hole as a charge in a layered dielectric (after Komsa and Pasquarello, Phys. Rev. Lett. 110, 095505, 2013), whose permittivity is the slab's own answer to a field in r²SCAN. With a hole the bands' fillings are held, with few or no empty bands, so VASP's warnings of too few bands and of their order are expected. The energy is minimised until a step gains under 3 meV, or for at most 16 steps (twice, if those still gain over 30), in PBEsol from the ground state's orbitals, and then in each other functional from the last one's. That aims at the state which grows out of the ground state, though where the hole pulls an empty level down, electrons can drift into it. HSE06 took one point of that mesh, plus r²SCAN's change from there to the whole mesh. Charges are Bader's, from critic2, and count the hole's own. They're only a rough guide to a shift, since a hole makes its atom's basin swell, and the border between two atoms of one element moves easily. So a species' gain of Bader electrons overstates what the hole draws from the slab, most of all where its atom is bonded to the surface. A bond here is a distance within about 0.4 Å of the sum of two covalent radii.", "scale": "The calculation gives only differences, so each functional is made to match one measured line of each element, which no shift depends on: O 1s at 539.9 eV in H2O gas (as given by Ozaki et al., 2016); In 3d5/2 at 443.9 eV from the Fermi level in indium (as given by the X-Ray Data Booklet), with HSE06 made to match r²SCAN on InMe3 gas instead; As 3d5/2 at 41.7 eV from the Fermi level in arsenic (as given by the X-Ray Data Booklet), with HSE06 made to match r²SCAN on AsH3 gas instead. ", "known_errors": "Our lab check was on bare and ended faces of Si, Ge, diamond and SiC, small organic molecules on Si and Ge, and bare III–V faces. r²SCAN missed 31 measured shifts between two lines of one element in one sample by 0.12 eV on average, or 25% of their mean size (HSE06 by 0.12 eV and PBEsol by 0.14 eV), and by 0.6 at most, and had the right sign in 24 of the 25 of 0.2 eV or more. It missed 6 distances between lines of unlike elements by 0.17 eV on average, or 0.06% (HSE06 by 0.16 eV and PBEsol by 0.24 eV), and by 0.3 at most. In a change of those from one species or surface to another it missed by 0.23 eV, or 25% of the changes' mean size. That met our own marks. It had no case like this one, with such a species on this sort of substrate, so these values' errors may be larger. The scale of In and As is set in a metallic crystal, and carries over to other materials less well. On such scales r²SCAN's binding energies of gases were off from measurements by -0.1 to +0.1 eV for Sn, -1.2 to -0.3 eV for Ti, -1.1 to -0.3 eV for Cr, +0.3 to +0.4 eV for Fe and +0.2 to +0.9 eV for Co (at most 0.3%), and no other element was tested. A distance between such a line and another element's has that error too, and shifts between like compounds should be surer. On the molecules by which we chose the PAW files, r²SCAN's shifts differed on average from those of all-electron PySCF, whose whole core relaxes, by 0.03 eV for O (2%; 8 molecules; 0.05 eV in the final-state part alone), 0.04 eV for In (2%; 3 molecules; 0.08 eV in the final-state part alone) and 0.07 eV for As (3%; 3 molecules; 0.03 eV in the final-state part alone). In tests on a few insulators and semiconductors, a line moved by 0.03 eV on average and 0.16 at most with the holes twice as far apart, at the same coverage (21 holes, in PBEsol); by 0.03 eV on average and 0.10 at most with a thicker slab (9 holes, in PBEsol); by 0.01 eV on average and 0.08 at most with a finer k-mesh (15 holes, in PBEsol); by 0.03 eV on average and 0.13 at most with a cutoff of 600 eV and exact projectors (9 holes, in r²SCAN). Between our thin slabs of one compound, the distance of the substrate's own lines from each other varies by up to about 0.4 eV (0.7 in SrTiO₃). No shift of a surface species from a free molecule was checked against measurements, and such a one also has the error of the face's vacuum level. The lines are for this coverage, and include the field of the species in the other cells. In three PBEsol tests outside metals, a quarter of the coverage moved a line by 0.14 to 0.37 eV, or 14 to 27% of the species' change to the vacuum level. A line also depends on its structure: bonds 0.02 Å shorter moved one molecule's Hf 4f by 0.22 eV.", "substrate": {"about": "Its own lines are of a hole on one atom near the clean slab's middle, which is only 5 Å under its outermost atoms, moved by their initial-state shifts to the mean of that element's atoms there.", "binding_energy_eV": {"In 3d5/2": {"r²SCAN": 449.02, "HSE06": 448.98, "PBEsol": 448.92}, "As 3d5/2": {"r²SCAN": 45.34, "HSE06": 45.39, "PBEsol": 45.45}}, "electronic_permittivity_in_the_slab's_middle_in_r²SCAN": 11.9, "change_of_the_vacuum_level_from_the_clean_face's_in_r²SCAN_eV": 0.28}, "lines": [{"line": "O 1s", "atom": "O1", "which_is": "O in OH, bonded to H, and to In of the surface", "atoms_like_it_with_itself": 1, "bond_lengths_ang": {"H": [0.96], "surface In": [2.01]}, "height_over_the_clean_face's_outermost_heavy_atom_ang": 1.4, "binding_energy_eV": {"r²SCAN": 534.47, "HSE06": 534.37, "PBEsol": 534.54}, "shifts": [{"from": "free H2O's O bonded to 2 H", "eV": {"r²SCAN": -5.42, "HSE06": -5.53, "PBEsol": -5.36}, "initial-state_part_in_r²SCAN_eV": -1.32, "final-state_part_in_r²SCAN_eV": -4.1}], "in_r²SCAN": {"bader_charge_without_and_with_the_hole_e": [-1.25, -0.77], "species'_gain_of_bader_electrons_with_the_hole": 0.34, "correction_for_the_hole's_images_already_included_eV": 2.03}}, {"line": "In 3d5/2", "atom": "In2", "which_is": "surface In bonded to 3 As, and to O of the species", "atoms_like_it_with_itself": 1, "bond_lengths_ang": {"As": [2.61, 2.64, 2.76], "species O": [2.01]}, "height_over_the_clean_face's_outermost_heavy_atom_ang": -0.2, "binding_energy_eV": {"r²SCAN": 448.75, "HSE06": 448.72, "PBEsol": 448.69}, "shifts": [{"from": "the substrate's own line", "eV": {"r²SCAN": -0.27, "HSE06": -0.26, "PBEsol": -0.23}, "initial-state_part_in_r²SCAN_eV": -0.64, "final-state_part_in_r²SCAN_eV": 0.37}], "in_r²SCAN": {"bader_charge_without_and_with_the_hole_e": [1.1, 1.26], "correction_for_the_hole's_images_already_included_eV": 1.87}}, {"line": "As 3d5/2", "atom": "As3", "which_is": "surface As bonded to H and 3 In", "atoms_like_it_with_itself": 1, "bond_lengths_ang": {"H": [1.51], "In": [2.62, 2.66, 2.76]}, "height_over_the_clean_face's_outermost_heavy_atom_ang": -0.4, "binding_energy_eV": {"r²SCAN": 45.95, "HSE06": 45.98, "PBEsol": 45.97}, "shifts": [{"from": "the substrate's own line", "eV": {"r²SCAN": 0.61, "HSE06": 0.59, "PBEsol": 0.52}, "initial-state_part_in_r²SCAN_eV": 0.18, "final-state_part_in_r²SCAN_eV": 0.43}], "in_r²SCAN": {"bader_charge_without_and_with_the_hole_e": [-0.34, -0.39], "correction_for_the_hole's_images_already_included_eV": 1.87}}], "agreement_of_the_functionals": {"shifts_whose_sign_they_agree_on": 3, "shifts_whose_sign_they_disagree_on": 0, "their_mean_span": "0.10 eV, or 5% of the shifts' mean size"}, "clean_face's_top_atoms'_binding_energies_in_r²SCAN_eV": ["As bonded to 3 In, 0.0 Å deep: 45.21", "In bonded to 3 As, 0.7 Å deep: 449.32"], "structure": {"about": "In Å, with z along the outward normal. The atoms with lines are numbered, and the rest of the species and the slab's nearest atoms follow.", "cell_ang": [[12.903, 0.0, 0.0], [0.0, 12.165, 0.0], [0.0, 0.0, 21.0]], "atoms": ["O1 0.00 0.00 0.00", "In2 -0.17 1.18 -1.62", "As3 2.22 2.55 -1.81", "H 0.56 -0.77 -0.17", "H 2.42 3.51 -0.66", "As -2.05 2.97 -1.33", "In 4.62 1.54 -2.13", "As 0.11 -0.30 -3.80", "In 2.27 4.26 -3.84", "As 2.26 -3.15 -1.39"]}, "run_times": ["the ground state of a slab in VASP, in PBEsol and then r²SCAN, with its answer to a field (63 atoms): 760 s on 16 vCPUs (AMD EPYC).", "the ground state of a slab in VASP, in PBEsol and then r²SCAN and then HSE06 (63 atoms): 1,524 s on 16 vCPUs (AMD EPYC).", "a core hole of a slab in VASP, in PBEsol and then r²SCAN, 3 runs (63 atoms): 428 to 606 s each on 16 vCPUs (AMD EPYC).", "a core hole of a slab in VASP, in PBEsol and then r²SCAN and then HSE06, 3 runs (63 atoms): 929 to 1,306 s each on 16 vCPUs (AMD EPYC, Intel Xeon)."]}